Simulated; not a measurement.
{"formula": "Ra2PoO4", "space_group": "I4/mmm", "property": "electric field gradients and quadrupole couplings", "method": {"name": "r²SCAN", "program": "dft", "known_error": "In our tests on 74 crystals, 83 quadrupole couplings of various elements lay typically 10% from the measured ones, and within 25% four times in five, though small ones can be far off."}, "notes": ["The gradients are for atoms at rest. Vzz is the tensor's principal value of largest size. A coupling is the size of eQVzz/h, for the isotope's tabulated quadrupole moment Q (Stone, IAEA, INDC(NDS)-0833, 2021). A site's number counts its element's sites in the structure's order.", "Spin–orbit coupling is left out, which can move the gradients at and beside Po. In our tests it moved some heavy elements' by next to nothing, and Bi's in Bi₂Se₃ by over half.", "We haven't compared a gradient at Ra and Po with measurement, so the known error doesn't cover it.", "The remaining notes are on the crystal's structure and ground state.", "Rough estimates, from structures that learned potentials relaxed, put some other structures of this formula higher, and DFT didn't calculate them.", "Nearly all the compounds of Po and Ra from which the hull is built are copies of like elements' compounds, so a missing competing phase is likelier than usual.", "The ground state's two gaps alone don't show whether spin–orbit coupling has inverted the bands.", "Without spin–orbit coupling, the gap in r²SCAN of a compound of Pb, Bi or Po can be far wider than the real one, as it is in PbTe and Bi₂Te₃.", "With spin–orbit coupling a gap in r²SCAN is usually too narrow, unless the bands are inverted, so it needn't be nearer the real one than the gap without."], "values": {"sites": {"Ra": {"Vzz_1e21_V_per_m2": -16.8, "asymmetry": 0.0}, "Po": {"Vzz_1e21_V_per_m2": -17.7, "asymmetry": 0.0}, "O1": {"Vzz_1e21_V_per_m2": 7.79, "asymmetry": 0.12, "Vzz_axis": "at right angles to c (towards a neighbouring Po)", "isotope": "17O", "quadrupole_coupling_size_MHz": 4.82, "highest_NQR_line_MHz": 1.44}, "O2": {"Vzz_1e21_V_per_m2": 2.51, "asymmetry": 0.0, "Vzz_axis": "along c (towards a neighbouring Po)", "isotope": "17O", "quadrupole_coupling_size_MHz": 1.55, "highest_NQR_line_MHz": 0.466}}}, "structure": {"cell": {"a": 4.442, "c": 13.953}, "sites": [["Ra", "4e", 0, 0, 0.3528], ["Po", "2a", 0, 0, 0], ["O", "4c", 0, 0.5, 0], ["O", "4e", 0, 0, 0.1626]], "relaxed_in": "r²SCAN", "starting_structure": "a guess, made by putting other elements into another crystal's structure, with its cell estimated from like compounds, by learned potentials and a fit to DFT's volumes"}, "ground_state": {"method": "r²SCAN", "program": "dft", "energy_above_hull_meV_per_atom": 0, "magnetic_order": "none"}, "notes_on_the_results": {"notes": ["By Löwdin's projections, O1's p orbital along the axis of Vzz holds 1.52 electrons, and the two across it 1.76 each on average; O2's p orbital along the axis of Vzz holds 1.60 electrons, and the two across it 1.71 each on average. These counts move charge from anions to cations, so they compare only between sites with like neighbours, and to about 0.03 electron. In our tests such counts followed large changes of a gradient, but not always those of about 10%."]}, "run_times": {"this_property": ["r²SCAN single point with electric field gradients (7 atoms, 288 k-points): 10 s on 4 vCPUs (Intel Xeon).", "r²SCAN single point (7 atoms, 288 k-points): 15 s on 4 vCPUs (Intel Xeon).", "Together these used 1.7 vCPU-minutes."]}}